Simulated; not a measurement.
{"formula": "BiMn2O5", "space_group": "Pbam", "property": "effective masses", "method": {"name": "r²SCAN+U without spin–orbit coupling or phonons, as the bare bands' conductivity masses, averaged over each edge's carriers at 300 K", "program": "The DFT code and BoltzTraP2 26.3.1"}, "notes": ["A carrier's mass is the harmonic mean over directions.", "The distance to the next band is the least at one k-point, among the states within 0.1 eV of the edge.", "Spin–orbit coupling on its heavy atoms can change the masses markedly.", "The moments are held in their order, which a real crystal may have lost at 300 K. Another order, even of nearly the same energy, can halve or double a heavy mass.", "Values are capped at 50 mₑ. A heavier mass is only rough, and the interpolation's noise can make it far too light.", "These masses can depend strongly on the U, and with the same U two codes differed by a quarter in one of our tests. Real carriers in such a crystal may hop as small polarons, which are left out.", "The remaining notes are on the crystal's structure and ground state.", "In our tests on oxides, the gap in r²SCAN with a U missed measured ones by 0.5 eV on average, and was about as often too wide as too narrow.", "r²SCAN+U can choose the wrong magnetic order, or give one to a crystal that really has none."], "caution": "Some of these results are doubtful; see the notes after them.", "structure": {"cell": {"a": 7.562, "b": 8.555, "c": 5.785}, "sites": [["Bi", "4g", 0.158, 0.3348, 0], ["Mn", "4e", 0, 0, 0.259], ["Mn", "4h", 0.0927, 0.6503, 0.5], ["O", "4f", 0, 0.5, 0.2859], ["O", "4g", 0.1543, 0.0561, 0], ["O", "4h", 0.1448, 0.0727, 0.5], ["O", "8i", 0.1128, 0.8004, 0.2531]], "relaxed_in": "r²SCAN+U (U = 1.7 eV on Mn)", "starting_structure": "a measured one from the Crystallography Open Database"}, "values": {"electron_mass_mₑ": 3.6, "electron_masses_by_direction_mₑ": {"along c": 1.5, "along b": 5.7, "along a": "over 50"}, "electron_density_of_states_mass_mₑ": 5.8, "effective_density_of_conduction_states_at_300_K_per_cm3": 3.5e+20, "distance_to_the_next_conduction_band_of_its_spin_eV": 0.0, "hole_mass_mₑ": 3.2, "hole_masses_by_direction_mₑ": {"along b": 1.3, "along c": 7.2, "along a": "over 50"}, "hole_density_of_states_mass_mₑ": 3.9, "effective_density_of_valence_states_at_300_K_per_cm3": 1.9e+20, "distance_to_the_next_valence_band_of_its_spin_eV": 0.09}, "ground_state": {"method": "r²SCAN+U", "program": "dft", "energy_above_hull_meV_per_atom": 0, "magnetic_order": "antiferromagnetic"}, "notes_on_the_results": {"notes": ["Electrons: 1.54 mₑ along c, 5.67 along b and 2200 along a, with a harmonic mean of 3.63. Their density-of-states mass, with all bands and valleys, is 5.79 mₑ. At the edge's own wavevector, the next band of its spin lies 0.07 eV higher. Among the states within 0.1 eV of the edge, that vertical distance falls to zero.", "Holes: 1.26 mₑ along b, 7.23 along c and 190 along a, with a harmonic mean of 3.20. Their density-of-states mass, with all bands and valleys, is 3.90 mₑ. At the edge's own wavevector, the next band of its spin lies 0.16 eV lower. Among the states within 0.1 eV of the edge, that vertical distance falls to about 0.09 eV.", "The magnetic cell is twice as large as the crystal's primitive cell. That folds the bands, so the next band can be the same one, brought from another wavevector.", "The remaining notes are on the crystal's structure and ground state.", "An atom of Mn has a shortest bond of 1.88 Å, against 1.73 in the starting structure. So it may have ended in a higher spin state than the real crystal's, and then the structure, moments and gap aren't the real one's."], "on_the_method": {"known_error": "We have no test on magnets or on bands as narrow as its electrons' and holes', whose masses depend strongly on the functional and the U, and whose real carriers often hop as small polarons."}}, "run_times": {"this_property": ["r²SCAN+U single point with band energies, 10 runs (64 atoms, 60 k-points, spin-polarised): from 84 s (bands at 1 k-point) to 9.6 min (bands at 160 k-points) on 16 vCPUs (AMD EPYC), summing to 60 min.", "BoltzTraP2, band interpolation and Boltzmann transport (64 atoms, 34 bands, 419 irreducible k-points): 7 s on 4 vCPUs (AMD EPYC).", "Together these used 16 vCPU-hours."]}}